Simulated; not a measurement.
{"formula": "Cu15InAl4", "space_group": "P4/mmm", "property": "electric field gradients and quadrupole couplings", "method": {"name": "r²SCAN", "program": "dft", "known_error": "In our tests on 74 crystals, 83 quadrupole couplings of various elements lay typically 10% from the measured ones, and within 25% four times in five, though small ones can be far off."}, "notes": ["The gradients are for atoms at rest. Vzz is the tensor's principal value of largest size. A coupling is the size of eQVzz/h, for the isotope's tabulated quadrupole moment Q (Stone, IAEA, INDC(NDS)-0833, 2021). A site's number counts its element's sites in the structure's order.", "Spin–orbit coupling is left out, which can move the gradients at and beside In. In our tests it moved some heavy elements' by next to nothing, and Bi's in Bi₂Se₃ by over half."], "caution": "Some of these results are doubtful; see the notes after them.", "structure": {"cell": {"a": 3.697, "c": 18.19}, "sites": [["Cu", "1a", 0, 0, 0], ["Cu", "2e", 0, 0.5, 0.5], ["Cu", "2g", 0, 0, 0.2072], ["Cu", "2g", 0, 0, 0.4022], ["Cu", "4i", 0, 0.5, 0.1094], ["Cu", "4i", 0, 0.5, 0.3049], ["In", "1c", 0.5, 0.5, 0], ["Al", "2h", 0.5, 0.5, 0.2068], ["Al", "2h", 0.5, 0.5, 0.4026]], "relaxed_in": "r²SCAN", "starting_structure": "a calculated one from the Alexandria database"}, "values": {"sites": {"Cu1": {"Vzz_1e21_V_per_m2": -2.54, "asymmetry": 0.0, "Vzz_axis": "along c", "isotope": "63Cu", "quadrupole_coupling_size_MHz": 13.5, "highest_NQR_line_MHz": 6.76}, "Cu2": {"Vzz_1e21_V_per_m2": -2.68, "asymmetry": 0.1, "Vzz_axis": "at right angles to c", "isotope": "63Cu", "quadrupole_coupling_size_MHz": 14.3, "highest_NQR_line_MHz": 7.15}, "Cu3": {"Vzz_1e21_V_per_m2": -2.23, "asymmetry": 0.0, "Vzz_axis": "along c", "isotope": "63Cu", "quadrupole_coupling_size_MHz": 11.8, "highest_NQR_line_MHz": 5.92}, "Cu4": {"Vzz_1e21_V_per_m2": -1.88, "asymmetry": 0.0, "Vzz_axis": "along c", "isotope": "63Cu", "quadrupole_coupling_size_MHz": 9.99, "highest_NQR_line_MHz": 5.0}, "Cu5": {"Vzz_1e21_V_per_m2": -2.59, "asymmetry": 0.01, "Vzz_axis": "at right angles to c", "isotope": "63Cu", "quadrupole_coupling_size_MHz": 13.8, "highest_NQR_line_MHz": 6.89}, "Cu6": {"Vzz_1e21_V_per_m2": -2.73, "asymmetry": 0.06, "Vzz_axis": "at right angles to c", "isotope": "63Cu", "quadrupole_coupling_size_MHz": 14.5, "highest_NQR_line_MHz": 7.26}, "In": {"Vzz_1e21_V_per_m2": null}, "Al1": {"Vzz_1e21_V_per_m2": 0.03}, "Al2": {"Vzz_1e21_V_per_m2": 0.21, "asymmetry": 0.0, "isotope": "27Al", "quadrupole_coupling_size_MHz": 0.734, "highest_NQR_line_MHz": 0.22}}}, "ground_state": {"method": "r²SCAN", "program": "dft", "energy_above_hull_meV_per_atom": 24, "magnetic_order": "none"}, "notes_on_the_results": {"notes": ["In 10²¹ V/m², Vzz comes out as +0.65 (asymmetry 0.00) at In. That isn't given as a value, since it changes much with the k-points.", "At Cu1, a coarser mesh of k-points changes the gradient by 6%.", "By Löwdin's projections, Cu2's d orbitals hold 9.75 electrons, and dxy + dx²−y² − (dxz + dyz)/2 − dz² is −0.04, with z along the axis of Vzz; Cu5's d orbitals hold 9.76 electrons, and dxy + dx²−y² − (dxz + dyz)/2 − dz² is −0.04, with z along the axis of Vzz; Cu6's d orbitals hold 9.75 electrons, and dxy + dx²−y² − (dxz + dyz)/2 − dz² is −0.04, with z along the axis of Vzz. These counts move charge from anions to cations, so they compare only between sites with like neighbours, and to about 0.03 electron. A positive imbalance makes Vzz more positive, but uneven p orbitals, which aren't counted, often outweigh it.", "At Al1 and Al2, a coarser mesh of k-points may change the gradient by up to a quarter, or by 0.04 × 10²¹ V/m² where it is small.", "At Al1 the asymmetry comes out as 0.00, and 27Al's coupling and highest NQR line as 0.121 and 0.036 MHz. Only Vzz is given as a value, and it shows only that the gradient is near zero, since in a metal so small a one may be mostly the k-mesh's noise."]}, "run_times": {"this_property": ["r²SCAN single point with electric field gradients, 2 runs (20 atoms): 14 s (864 k-points) and 19 s (507 k-points) on 16 vCPUs.", "r²SCAN single point (20 atoms, 900 k-points): 52 s on 16 vCPUs (Intel Xeon).", "Together these used 23 vCPU-minutes."]}}